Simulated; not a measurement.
{"formula": "CaGe2O5", "space_group": "C2/c", "property": "band gap under pressure", "method": {"name": "r²SCAN, from cells of slightly less and more volume with the shape and atoms relaxed, at 0 K", "program": "dft", "known_error": "In our tests of r²SCAN on nine mostly stiff crystals without moments, the gap's dE/d ln V was on average 1.0 eV from the measured one and its dE/dP 7 meV per GPa, though a soft crystal's error per GPa can be many times that."}, "notes": ["The remaining notes are on the crystal's structure and ground state.", "A measured crystal that otherwise matches it is reported with a distortion to a lower symmetry, which the calculated one lacks.", "The gap in r²SCAN is typically 20 to 30% too narrow, by our tests."], "caution": "Some of these results are doubtful; see the notes after them.", "values": {"gap_slope_with_pressure_meV_per_GPa": 70.8, "gap_slope_with_log_volume_eV": -9.52, "least_direct_gap_slope_with_log_volume_eV": -9.33, "hydrostatic_bulk_modulus_GPa": 134}, "structure": {"cell": {"a": 6.559, "b": 8.786, "c": 6.887, "beta": 113.22}, "sites": [["Ca", "4e", 0, 0.3291, 0.25], ["Ge", "4a", 0, 0, 0], ["Ge", "4e", 0, 0.685, 0.25], ["O", "4e", 0, 0.0689, 0.25], ["O", "8f", 0.1055, 0.2019, 0.6017], ["O", "8f", 0.1934, 0.44, 0.9266]], "relaxed_in": "r²SCAN", "starting_structure": "a calculated one from the Materials Project"}, "ground_state": {"method": "r²SCAN", "program": "dft", "energy_above_hull_meV_per_atom": 0, "band_gap_eV": 3.47, "magnetic_order": "none"}, "notes_on_the_results": {"notes": ["With 2% less and more volume (steps of 0.02 in ln V), and the shape and atoms relaxed, the pressure changes by +2.80 and −2.57 GPa, which is a bulk modulus of 134 GPa. Each 1% of volume changes a by 0.54%, b by 0.21% and c by 0.39%, and the angles too.", "The r²SCAN gap changes by +190 meV when squeezed and by −191 meV when stretched, so dE/d ln V is −9.52 eV and dE/dP is 70.8 meV per GPa.", "The least direct gap changes by +187 meV when squeezed and by −186 meV when stretched, so its dE/d ln V is −9.33 eV and its dE/dP is 69.5 meV per GPa.", "In this method a strain lowers the structure's energy, so it is mechanically unstable, and these results are for it with its symmetry kept."]}, "run_times": {"this_property": ["r²SCAN relaxation in a fixed cell, 7 runs (16 atoms, 245 k-points): from 22 s (2 steps) to 64 s (6 steps) on 16 vCPUs, summing to 5.1 min.", "r²SCAN single point with band energies, 3 runs (16 atoms, 48 k-points): from 8 s (bands at 52 k-points) to 8 s (bands at 53 k-points) on 4 vCPUs (AMD EPYC), summing to 24 s.", "Together these used 83 vCPU-minutes."]}}